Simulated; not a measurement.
{"formula": "CaPd2Al3", "space_group": "Cmcm", "property": "orbital make-up of the electronic states", "method": {"name": "r²SCAN, with Löwdin's projections of the states", "program": "our DFT code", "known_error": "In our tests on 61 crystals, our DFT code and VASP agreed within 0.05 eV on a centre and 1 point on a share nine times in ten, but another choice of orbitals often changes a share by 10 to 60% of itself, and typically moves a centre by 0.1 eV, or by 0.3 for an early metal's d and 0.7 for a metal's p."}, "notes": ["Our DFT code projects the states on free atoms' orbitals, made orthogonal by Löwdin's method, and our own script averages over energy, so counts and shares are approximate.", "A shell's centre is the mean energy of the middle 80% of its filled states, over all its element's atoms, and its marks are the means around their 10% and 90% points. Its count includes its share of the bonds, so a formally empty shell has one too.", "Energies are from the Fermi level, and states are counted down to −12 eV, or −17 for Al 3p. A shell may have gaps between its marks, so its centre is a mean and needn't be a level. Weight in a distant band can pull a mark far out, and the centre too.", "Densities of states are of both spins, and are converged to about 5%, except beside narrow peaks and in dips. Those at the Fermi level are averaged over about 0.1 eV, so beside a steep edge they take in its tail.", "The rest of the states lies in shells that aren't named, such as most elements' outer s, or in no orbital, as between the atoms. Most metals' empty p shells aren't projected on, so their neighbours' counts and shares take in part of that weight.", "The empty d shell of Ca is projected on for the shares, and not for the counts.", "The d shell of Ca is wide enough to take in part of the neighbours' states, so its weight at the Fermi level can be too high."], "caution": "The crystal's structure or ground state is in some doubt; see the notes after the results.", "values": {"filled_shells": {"Pd 4d": {"electrons_per_atom": 9.3, "centre_eV": -4.04, "lower_mark_eV": -5.6, "upper_mark_eV": -2.5}, "Al 3p": {"electrons_per_atom": 2.4, "centre_eV": -3.14, "lower_mark_eV": -6.8, "upper_mark_eV": -0.5}}, "states_at_the_fermi_level_per_eV_per_atom": 0.39, "mean_states_per_eV_per_atom_in_ranges_from_the_fermi_level": {"−1.5 to 0 eV": 0.4, "−0.3 to 0 eV": 0.37, "0 to 0.3 eV": 0.36, "0 to 1.5 eV": 0.29}, "shares_at_the_fermi_level_percent": {"Al 3p": 52, "Pd 4d": 17, "Ca 3d": 17, "the rest": 14}, "states_at_the_fermi_level_per_eV_per_atom_of_its_element": {"Ca 3d": 0.39, "Pd 4d": 0.2, "Al 3p": 0.4}}, "structure": {"cell": {"a": 9.887, "b": 8.184, "c": 5.48}, "sites": [["Ca", "4c", 0, 0.152, 0.25], ["Pd", "8e", 0.2856, 0, 0], ["Al", "4c", 0, 0.5451, 0.25], ["Al", "8g", 0.1846, 0.7759, 0.25]], "relaxed_in": "r²SCAN", "starting_structure": "a calculated one from the Alexandria database"}, "ground_state": {"method": "r²SCAN", "program": "our DFT code", "energy_above_hull_meV_per_atom": 71, "magnetic_order": "none"}, "notes_on_the_results": {"notes": ["Within 1.5 eV of the Fermi level the density of states, per eV and atom and averaged over about 0.1 eV, is highest (0.50) at −0.50 eV. Within 1.5 eV of the Fermi level it is lowest (0.21) at +1.30 eV.", "The remaining notes are on the crystal's structure and ground state.", "The crystal lies 71 meV per atom above another structure of this formula, a measured one (COD 1552428) in space group P6/mmm."]}, "run_times": {"this_property": ["Our DFT code, r²SCAN single point with density of states, 2 runs (12 atoms, 252 k-points, 1,452-point k-mesh for the density of states): 32 to 42 s each on 16 vCPUs (Intel Xeon).", "Of these, the runs added for the analysis of the shells (methods run: r²SCAN) used 11 vCPU-minutes.", "Of these, the runs added for the analysis of the Fermi level (methods run: r²SCAN) used 8.5 vCPU-minutes.", "A calculation may also rest on runs that weren't added for it."]}}